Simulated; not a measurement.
{"formula": "BaPdAg2Ga4", "space_group": "R-3m", "property": "optical response and colour of a metal", "method": {"name": "r²SCAN", "program": "dft", "known_error": "In our tests on 21 metals, its reflectance near 633 nm missed the measured one by 4 percentage points in the median, but by 19 to 28 in copper, TiN and AuAl₂, and in an earlier test by 38 in VN."}, "notes": ["The spectrum is that of independent particles, without local fields or spin–orbit coupling. The free electrons' damping isn't calculated, but taken as 0.1 eV. The transitions between bands are smeared by 0.1 eV, and their lifetimes, which would smooth peaks and dips, are left out.", "A reflectance is a flat surface's at normal incidence, and the colour is that of its mirror reflection in daylight. They and ε are means over polarisations. The film is free-standing and has that mean ε, and the sunlight is AM1.5G. The sphere is far smaller than the wavelength, and a value for a range is a mean over photon energy.", "r²SCAN puts the filled d bands of Ag too high, so any transitions from them begin too low, in a true metal by some tenths of an eV.", "The lowest plasmon is taken as the first energy at which ε₁ rises through zero with an ε₂ under 2, or under 5 if that zero is sharp. The strongest peak of energy loss can lie far higher. Over 8 eV ε₁ often grazes zero, so the plasmon can be many eV wide, and another zero could have counted. Its energy hasn't been tested against measurement."], "structure": {"cell": {"a": 4.403, "c": 29.622}, "sites": [["Ba", "3a", 0, 0, 0], ["Pd", "3b", 0, 0, 0.5], ["Ag", "6c", 0, 0, 0.2317], ["Ga", "6c", 0, 0, 0.1342], ["Ga", "6c", 0, 0, 0.4095]], "relaxed_in": "r²SCAN", "starting_structure": "a calculated one from the Alexandria database"}, "values": {"unscreened_plasma_energy_of_free_electrons_eV": 5.14, "least_unscreened_plasma_energy_over_polarisations_eV": 2.07, "polarisation_of_plasmon_and_onset": "across c", "lowest_plasmon_eV": 11.48, "interband_onset_eV": null, "reflectance_percent": {"450 nm": 54, "550 nm": 57, "633 nm": 61, "650 nm": 60}, "permittivity_at_633_nm": {"ε1": -4.7, "ε2": 19}, "interband_ε2": {"0.5 eV": 60, "0.75 eV": 38, "1 eV": 29, "1.25 eV": 19, "1.5 eV": 16, "2 eV": 18, "3 eV": 11, "5 eV": 5.9}, "plasmonic_quality_−ε1/ε2_at_633_nm": 0.25, "colour_CIELAB": {"L*": 81, "a*": 2, "b*": 3, "C*": 4}, "sunlight_absorbed_by_an_opaque_piece_percent": 36, "daylight_through_a_10_nm_film_percent": 28, "width_of_hyperbolic_range_eV": 0.0, "absorption_of_a_small_sphere_in_water_um2_per_um3": {"400 to 700 nm": 18, "700 to 1350 nm": 4.7}, "mean_interband_ε2_from_800_to_2500_nm": 30}, "ground_state": {"method": "r²SCAN", "program": "dft", "energy_above_hull_meV_per_atom": 133, "magnetic_order": "none"}, "notes_on_the_results": {"notes": ["The free electrons' plasma energy is 5.14 eV (6.1 across c and 2.1 along c). The plasmon is given for light polarised across c, where the crystal conducts best. With the transitions between bands, the lowest plasmon lies at 11.48 eV, where that polarisation's ε₁ rises through zero and ε₂, with the free electrons' part, is 1.0.", "For light polarised across c, the ε₂ of the transitions between bands is already over 1 at 0.3 eV, the lowest energy that is looked at, so no onset is given. A clear window, in which it stays under 1 just above the plasmon, is looked for only where the plasmon lies under 5 eV.", "At 633 nm, by axis, ε is −8.9 + 16i across c and 3.8 + 25i along c. Depending on the polarisation, it reflects 63% across c and 55% along c, a contrast of 8 points.", "The absorption of a small sphere of it in water has no strong, clear peak between 0.5 and 5 eV, but rises to 86 μm² per μm³ by 5 eV. The sphere's plasmon needs ε₁ near −3.5 and a small ε₂.", "From 0.31 eV to 2.80 eV, ε₁ is negative for one polarisation and positive for another, and that is the widest of several such stretches. But to count as hyperbolic it has to be larger in size than ε₂ in both, and no such range is 0.05 eV wide. Within that stretch it comes nearest at 0.51 eV, where ε is −127 + 104i across c and 25 + 27i along c."]}, "run_times": {"this_property": ["r²SCAN single point with independent-particle optics (8 atoms, 432 k-points, 119 bands, k·p interpolation between the k-points): 2.1 min on 4 vCPUs (Intel Xeon)."]}}